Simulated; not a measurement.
{"material": "amorphous As₄₃Te₃₂Se₂₅", "family": "infrared chalcogenide glasses", "design": {"base": "As", "second": "Se", "second_percent": 25, "third": "Te", "third_percent": 32, "fourth": null, "fourth_percent": 0}, "nominal_atomic_percent": {"As": 43.0, "Se": 25.0, "Te": 32.0}, "method": "One cell of this glass, which learned potentials quenched from the melt and DFT then relaxed. One cell's values scatter about the glass's. The melts were cooled under a load, which was chosen to bring six trial glasses near their measured densities. So fast a quench leaves more disorder than a real glass has, and the composition may really crystallise or unmix. VASP then calculated the cells in r²SCAN+rVV10 at one k-point, without spin. A cell counts as relaxed if no force is over 0.15 eV/Å. A learned potential proposes how the ions follow a strain or a field, and directions in which it slides are pinned. That can leave one cell's modulus a fifth too high. The moduli are Voigt's averages, an upper bound. Neighbours are counted within 0.4 Å of the sum of their covalent radii but not across four-membered rings, and their means are over the atoms. The mean bond length averages each kind of bond's median. The formation energy is from the elements' crystals and molecules, whose runs had their own cutoff and k-meshes, with no correction. The electrons' responses are plain r²SCAN's. The spectrum is of independent electrons on a finer mesh, with the empty bands raised by HSE06's shift. Tauc's line is fitted where α is 100,000 to 400,000 per cm. The index is at 1550 nm, from that spectrum alone. The index leaves out the defects' absorption, below the Tauc gap or under 0.25 eV in r²SCAN. A nearly gapless cell's index can be a fifth from the others'.", "check_against_measurements": {"summary": "Against measurements on chalcogenide films and glasses, this method's mean error, and its root-mean-square error in a change, were: density 3% low and 4% (32 cases, and 1 with no value); Young's modulus 14% low and 20% (32 cases); index 7% high and 11% (18 cases); dielectric constant κ 4% high and 24% (8 cases, and 2 with no value); Tauc gap 22% low and 29% (27 cases). Over amorphous materials of all sorts, they were 1% high and 2% for 50 bond lengths, and 1% high and 13% for 53 coordination numbers. Between like materials the Tauc gap did no better than predicting no change. There were too few cases to judge dielectric constant κ. No formation energy or thermal conductivity was compared.", "properties": {"density": {"bar": "met", "least_change_taken_as_resolved": "10%"}, "Young's modulus": {"bar": "missed, with an error in a change of 20%, against a bar of 13% and 44% for predicting no change", "least_change_taken_as_resolved": "22%"}, "refractive index": {"bar": "missed, with an error in a change of 11%, against a bar of 3.5% and 22% for predicting no change", "least_change_taken_as_resolved": "13%"}, "mean bond length": {"bar": "missed, with an error in a change of 2.7% among films, against a bar of 2% and 22% for predicting no change", "least_change_taken_as_resolved": "4%"}, "mean coordination number": {"bar": "missed, with an error in a change of 13% (15% among films), against a bar of 10% and 69% for predicting no change", "least_change_taken_as_resolved": "17%"}}, "failed": {"Tauc gap, between like materials": "an error in a change of 29%, against a bar of 9% and 24% for predicting no change"}}, "atoms_in_the_cell": {"As": 42, "Se": 24, "Te": 31}, "density_g_per_cm3": 4.974, "youngs_modulus_gpa": 15.612, "mean_coordination": 2.454, "mean_bond_length_angstrom": 2.555, "formation_energy_ev_per_atom": 0.067, "refractive_index": 3.806, "tauc_gap_ev": 0.88, "bulk_modulus_gpa": 14.797, "shear_modulus_gpa": 5.895, "hse06_gap_between_levels_at_gamma_ev": 0.26, "failures": ["It gave no response to a field. Its gap in r²SCAN is under 0.25 eV, which is too narrow for a finite field."], "structure_from_the_learned_potential": {"cubic_cell_side_angstrom": 14.388, "positions_angstrom": {"As": [[9.02, 4.176, 11.648], [12.742, 0.114, 3.566], [10.126, 4.06, 3.412], [12.605, 14.385, 14.336], [3.886, 2.714, 12.447], [2.367, 8.289, 10.039], [5.821, 7.183, 7.682], [9.432, 0.55, 1.762], [5.845, 9.928, 2.186], [1.515, 3.341, 5.273], [8.645, 5.525, 6.929], [14.108, 1.023, 1.671], [9.752, 7.593, 11.48], [11.392, 9.335, 5.248], [4.832, 13.814, 1.249], [7.278, 13.869, 5.421], [10.966, 9.758, 14.342], [5.342, 7.715, 5.28], [1.906, 14.174, 13.435], [13.52, 4.025, 9.31], [1.023, 8.037, 13.048], [1.752, 10.306, 8.705], [2.149, 8.599, 1.843], [5.233, 9.984, 8.843], [11.356, 13.337, 1.803], [5.446, 0.881, 11.798], [10.977, 13.883, 9.924], [8.602, 13.563, 12.764], [2.891, 6.55, 8.308], [12.925, 2.797, 11.366], [1.641, 7.253, 4.822], [13.461, 12.452, 6.272], [0.345, 7.181, 0.897], [11.107, 5.591, 11.86], [12.727, 9.776, 10.054], [3.914, 0.81, 5.573], [11.514, 5.421, 9.405], [3.971, 7.141, 0.991], [12.548, 6.087, 4.778], [0.583, 5.438, 10.758], [2.068, 9.997, 14.173], [11.034, 12.662, 5.691]], "Se": [[0.374, 3.851, 12.541], [7.048, 0.853, 13.581], [12.459, 8.428, 11.957], [10.007, 10.719, 6.662], [3.955, 12.901, 13.577], [2.913, 6.525, 13.291], [5.001, 1.814, 8.322], [11.372, 6.534, 2.725], [7.73, 6.105, 11.099], [11.694, 3.99, 5.519], [4.556, 8.791, 10.809], [5.993, 0.835, 4.037], [2.729, 1.857, 3.804], [14.124, 12.569, 3.953], [1.734, 0.425, 7.166], [3.621, 11.786, 8.963], [11.164, 7.305, 6.463], [8.724, 0.077, 10.543], [8.125, 7.853, 7.394], [2.718, 4.72, 9.851], [6.335, 4.862, 7.514], [5.372, 8.879, 0.048], [9.719, 1.609, 3.869], [3.117, 12.522, 2.467]], "Te": [[0.733, 4.605, 3.084], [14.108, 1.629, 6.18], [13.819, 0.411, 10.608], [3.781, 5.742, 4.49], [0.403, 11.305, 10.73], [2.167, 0.443, 10.874], [14.238, 11.212, 0.373], [6.092, 13.955, 7.845], [13.747, 9.868, 6.397], [0.548, 6.403, 7.144], [7.582, 10.808, 9.692], [5.553, 4.471, 13.518], [12.949, 8.938, 1.733], [12.917, 3.364, 1.688], [6.946, 12.17, 1.321], [6.226, 2.938, 10.266], [10.734, 1.98, 14.293], [7.113, 11.349, 12.417], [9.22, 7.892, 14.063], [9.983, 3.286, 9.324], [10.771, 11.403, 10.818], [3.404, 12.614, 5.018], [2.708, 1.959, 0.289], [8.078, 8.709, 3.006], [10.4, 0.146, 7.375], [9.905, 10.707, 2.29], [6.191, 3.357, 1.561], [6.002, 11.492, 5.283], [8.685, 4.354, 0.938], [3.211, 9.162, 5.813], [7.9, 5.096, 4.446]]}}, "structure_relaxed_by_dft": {"cubic_cell_side_angstrom": 14.428, "positions_angstrom": {"As": [[9.054, 4.181, 11.589], [12.672, 14.41, 3.542], [10.248, 4.107, 3.529], [12.735, 0.273, 14.364], [3.986, 2.788, 12.588], [2.149, 8.365, 9.916], [5.723, 7.222, 7.782], [9.468, 0.639, 1.713], [5.952, 9.926, 2.222], [1.669, 3.213, 5.273], [8.625, 5.627, 7.005], [14.178, 1.055, 1.832], [9.834, 7.589, 11.322], [10.997, 9.37, 5.168], [4.788, 13.763, 1.426], [7.444, 13.892, 5.872], [11.098, 9.716, 14.218], [5.236, 7.906, 5.393], [1.932, 14.298, 13.559], [13.582, 3.844, 9.326], [0.986, 7.795, 13.0], [1.54, 10.382, 8.554], [2.161, 8.696, 1.702], [5.083, 10.064, 8.821], [11.393, 13.423, 1.592], [5.487, 0.932, 11.85], [11.041, 13.999, 10.1], [8.579, 13.586, 12.825], [2.878, 6.626, 8.237], [13.019, 2.765, 11.483], [1.569, 7.197, 4.739], [13.539, 12.262, 6.236], [0.401, 7.142, 0.891], [11.188, 5.578, 11.778], [12.715, 9.917, 10.084], [4.049, 0.726, 5.653], [11.624, 5.343, 9.33], [4.001, 7.196, 0.978], [12.479, 6.239, 4.999], [0.59, 5.404, 10.676], [2.003, 9.894, 13.932], [11.08, 12.695, 5.781]], "Se": [[0.464, 3.877, 12.543], [7.065, 0.869, 13.637], [12.538, 8.451, 11.92], [9.905, 10.824, 6.751], [3.914, 12.895, 13.798], [3.023, 6.476, 13.311], [4.907, 1.865, 8.399], [11.401, 6.546, 2.861], [7.797, 6.118, 10.984], [11.775, 4.063, 5.627], [4.241, 9.04, 10.83], [6.251, 0.922, 4.469], [2.841, 1.636, 3.826], [14.089, 12.499, 3.886], [1.61, 0.278, 7.233], [3.435, 11.872, 8.618], [10.911, 7.359, 6.524], [8.733, 0.075, 10.613], [8.06, 7.928, 7.476], [2.809, 4.853, 9.855], [6.239, 4.931, 7.416], [5.404, 8.964, 0.069], [9.7, 1.626, 3.859], [3.216, 12.349, 2.638]], "Te": [[0.888, 4.533, 3.124], [14.196, 1.598, 6.146], [13.946, 0.348, 10.786], [3.853, 5.865, 4.467], [0.378, 11.353, 10.738], [2.253, 0.479, 11.002], [14.298, 11.193, 0.258], [6.034, 14.021, 8.177], [13.483, 9.678, 6.209], [0.59, 6.147, 6.981], [7.415, 10.914, 9.673], [5.752, 4.432, 13.63], [13.015, 8.964, 1.616], [13.064, 3.415, 1.787], [6.984, 12.195, 1.344], [6.262, 2.963, 10.293], [10.773, 2.158, 14.332], [7.037, 11.429, 12.416], [9.226, 7.97, 13.877], [9.967, 3.281, 9.242], [10.714, 11.509, 10.832], [3.629, 12.501, 5.184], [2.842, 2.009, 0.4], [8.236, 8.697, 2.925], [10.671, 0.181, 7.507], [9.965, 10.768, 2.049], [6.394, 3.452, 1.717], [6.295, 11.512, 5.355], [8.831, 4.528, 1.047], [2.971, 9.192, 5.791], [7.99, 5.161, 4.495]]}}, "run_times": ["melt and quench on a learned NEP in LAMMPS, and an anneal on PET-MAD-S 1.6, 6 runs (97 to 101 atoms): 673 to 847 s each on 4 vCPUs (Intel Xeon).", "r²SCAN+rVV10 relaxation in VASP, 6 runs (97 to 101 atoms): 513 to 1,456 s each on 16 vCPUs (AMD EPYC, Intel Xeon).", "r²SCAN response to a field in VASP, with no result: 62 s on 16 vCPUs (Intel Xeon).", "r²SCAN+rVV10 elastic constants in VASP, 6 runs (97 to 101 atoms): 599 to 1,337 s each on 16 vCPUs (AMD EPYC, Intel Xeon).", "HSE06 levels in VASP, 4 runs (97 to 101 atoms): 156 to 240 s each on 16 vCPUs (AMD EPYC, Intel Xeon).", "r²SCAN optical spectrum in VASP, 4 runs (97 to 101 atoms): 420 to 562 s each on 16 vCPUs (AMD EPYC, Intel Xeon).", "r²SCAN response to a field in VASP, 3 runs (99 to 101 atoms): 3,053 to 7,037 s each on 16 vCPUs (AMD EPYC, Intel Xeon).", "r²SCAN+rVV10 force constants in VASP, 3 runs (99 to 101 atoms): 534 to 616 s each on 16 vCPUs (AMD EPYC, Intel Xeon)."]}